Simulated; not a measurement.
{"formula": "MgNbRu2", "space_group": "P4/mmm", "property": "electric field gradients and quadrupole couplings", "method": {"name": "r²SCAN", "program": "dft", "known_error": "In our tests on 74 crystals, 83 quadrupole couplings of various elements lay typically 10% from the measured ones, and within 25% four times in five, though small ones can be far off."}, "notes": ["The gradients are for atoms at rest. Vzz is the tensor's principal value of largest size. A coupling is the size of eQVzz/h, for the isotope's tabulated quadrupole moment Q (Stone, IAEA, INDC(NDS)-0833, 2021)."], "caution": "Some of these results are doubtful; see the notes after them.", "structure": {"cell": {"a": 3.136, "c": 6.247}, "sites": [["Mg", "1a", 0, 0, 0], ["Nb", "1b", 0, 0, 0.5], ["Ru", "2h", 0.5, 0.5, 0.2606]], "relaxed_in": "r²SCAN", "starting_structure": "a calculated one from the Open Quantum Materials Database"}, "values": {"sites": {"Mg": {"Vzz_1e21_V_per_m2": 0.05, "asymmetry": 0.0, "isotope": "25Mg", "quadrupole_coupling_size_MHz": 0.245, "highest_NQR_line_MHz": 0.073}, "Nb": {"Vzz_1e21_V_per_m2": 2.42, "asymmetry": 0.0, "Vzz_axis": "along c", "isotope": "93Nb", "quadrupole_coupling_size_MHz": 18.7, "highest_NQR_line_MHz": 3.12}, "Ru": {"Vzz_1e21_V_per_m2": -3.9, "asymmetry": 0.0, "isotope": "101Ru", "quadrupole_coupling_size_MHz": 43.4, "highest_NQR_line_MHz": 13.0}}}, "ground_state": {"method": "r²SCAN", "program": "dft", "energy_above_hull_meV_per_atom": 0, "magnetic_order": "none"}, "notes_on_the_results": {"notes": ["By Löwdin's projections, Nb's d orbitals hold 4.15 electrons, and dxy + dx²−y² − (dxz + dyz)/2 − dz² is +0.05, with z along the axis of Vzz. These counts move charge from anions to cations, so they compare only between sites with like neighbours, and to about 0.03 electron. A positive imbalance makes Vzz more positive, but uneven p orbitals, which aren't counted, often outweigh it.", "At Mg and Ru, a coarser mesh of k-points may change the gradient by up to a quarter, or by 0.04 × 10²¹ V/m² where it is small."]}, "run_times": {"this_property": ["r²SCAN single point with electric field gradients (4 atoms, 16,250 k-points): 15 s on 16 vCPUs (AMD EPYC).", "r²SCAN single point with electric field gradients (4 atoms, 6,084 k-points): 34 s on 4 vCPUs (Intel Xeon).", "r²SCAN single point (4 atoms, 3,388 k-points): 18 s on 4 vCPUs (AMD EPYC).", "Together these used 7.5 vCPU-minutes."]}}